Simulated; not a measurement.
{"formula": "Sr3Cu3Zn8", "space_group": "Immm", "property": "electric field gradients and quadrupole couplings", "method": {"name": "r²SCAN", "program": "dft", "known_error": "In our tests on 74 crystals, 83 quadrupole couplings of various elements lay typically 10% from the measured ones, and within 25% four times in five, though small ones can be far off."}, "notes": ["The gradients are for atoms at rest. Vzz is the tensor's principal value of largest size. A coupling is the size of eQVzz/h, for the isotope's tabulated quadrupole moment Q (Stone, IAEA, INDC(NDS)-0833, 2021). A site's number counts its element's sites in the structure's order."], "caution": "Some of these results are doubtful; see the notes after them.", "values": {"sites": {"Sr1": {"Vzz_1e21_V_per_m2": -8.51, "asymmetry": 0.56, "isotope": "87Sr", "quadrupole_coupling_size_MHz": 62.8, "highest_NQR_line_MHz": 10.2}, "Sr2": {"Vzz_1e21_V_per_m2": 6.57, "asymmetry": 0.34, "isotope": "87Sr", "quadrupole_coupling_size_MHz": 48.4, "highest_NQR_line_MHz": 8.0}, "Cu1": {"Vzz_1e21_V_per_m2": -4.83, "asymmetry": 0.06, "Vzz_axis": "along b", "isotope": "63Cu", "quadrupole_coupling_size_MHz": 25.7, "highest_NQR_line_MHz": 12.9}, "Cu2": {"Vzz_1e21_V_per_m2": 4.3, "asymmetry": 0.13, "Vzz_axis": "along b", "isotope": "63Cu", "quadrupole_coupling_size_MHz": 22.9, "highest_NQR_line_MHz": 11.5}, "Zn1": {"Vzz_1e21_V_per_m2": 4.19, "asymmetry": 0.24, "isotope": "67Zn", "quadrupole_coupling_size_MHz": 12.3, "highest_NQR_line_MHz": 3.66}, "Zn2": {"Vzz_1e21_V_per_m2": -5.71, "asymmetry": 0.79, "isotope": "67Zn", "quadrupole_coupling_size_MHz": 16.8, "highest_NQR_line_MHz": 4.61}}}, "structure": {"cell": {"a": 4.316, "b": 10.458, "c": 12.372}, "sites": [["Sr", "2a", 0, 0, 0], ["Sr", "4i", 0, 0, 0.3177], ["Cu", "2d", 0.5, 0, 0.5], ["Cu", "4h", 0, 0.2441, 0.5], ["Zn", "8l", 0, 0.2874, 0.1037], ["Zn", "8l", 0, 0.3127, 0.3101]], "relaxed_in": "r²SCAN", "starting_structure": "a calculated one from the Alexandria database"}, "ground_state": {"method": "r²SCAN", "program": "dft", "energy_above_hull_meV_per_atom": 51, "magnetic_order": "none"}, "notes_on_the_results": {"notes": ["At Cu2, a coarser mesh of k-points changes the gradient by 5%.", "By Löwdin's projections, Cu1's d orbitals hold 9.81 electrons, and dxy + dx²−y² − (dxz + dyz)/2 − dz² is +0.02, with z along the axis of Vzz; Cu2's d orbitals hold 9.81 electrons, and dxy + dx²−y² − (dxz + dyz)/2 − dz² is −0.03, with z along the axis of Vzz. These counts move charge from anions to cations, so they compare only between sites with like neighbours, and to about 0.03 electron. A positive imbalance makes Vzz more positive, but uneven p orbitals, which aren't counted, often outweigh it.", "At Sr1, Sr2, Zn1 and Zn2, a coarser mesh of k-points may change the gradient by up to a quarter, or by 0.04 × 10²¹ V/m² where it is small."]}, "run_times": {"this_property": ["r²SCAN single point with electric field gradients, 2 runs (14 atoms): 28 s (324 k-points) and 34 s (648 k-points) on 16 vCPUs (Intel Xeon).", "r²SCAN single point (14 atoms, 324 k-points): 42 s on 16 vCPUs (Intel Xeon).", "Together these used 28 vCPU-minutes."]}}